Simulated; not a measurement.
{"formula": "C8H12CdN10O2", "space_group": "Cc", "property": "refractive index and optical absorption", "method": {"name": "r²SCAN+rVV10 by independent particles, moved to HSE06's gap, without excitons, local fields, phonons or spin–orbit coupling", "program": "dft", "known_error": "In our tests on 54 crystals with direct gaps over 1.2 eV, it missed the refractive index measured below the gap by 3% on average, while Abbe numbers were about a quarter too high, and absorption near the edge was often only half the measured."}, "notes": ["Local fields, which are strong in a molecule or a molecular ion, would lower the index most along its bonds, and can halve the birefringence, though they hardly changed a carbonate's.", "Coordinates of k are in the reciprocal axes of the conventional cell.", "The remaining notes are on the crystal's structure and ground state.", "The gap in r²SCAN+rVV10 is typically 20 to 30% too narrow, by our tests."], "caution": "The crystal's structure or ground state is in some doubt; see the notes after the results.", "structure": {"cell": {"a": 9.07, "b": 18.786, "c": 8.428, "beta": 112.75}, "sites": [["Cd", "4a", -0.0017, 0.1322, -0.0008], ["C", "4a", 0.004, 0.016, 0.698], ["C", "4a", 0.0082, 0.4379, 0.8308], ["C", "4a", 0.1598, 0.4375, 0.7918], ["C", "4a", 0.2819, 0.4856, 0.9174], ["C", "4a", 0.2849, 0.2345, 0.2862], ["C", "4a", 0.3125, 0.1751, 0.7201], ["C", "4a", 0.3298, 0.226, 0.5908], ["C", "4a", 0.4639, 0.1717, 0.8841], ["O", "4a", 0.2794, 0.4494, 0.3948], ["O", "4a", 0.3755, 0.2878, 0.6294], ["N", "4a", 0.0501, 0.0518, 0.2111], ["N", "4a", 0.0896, 0.0517, 0.8418], ["N", "4a", 0.1693, 0.057, 0.3674], ["N", "4a", 0.1927, 0.0037, 0.9452], ["N", "4a", 0.2082, 0.2095, 0.1264], ["N", "4a", 0.2292, 0.2587, 0.0212], ["N", "4a", 0.2892, 0.1985, 0.4297], ["N", "4a", 0.3156, 0.3099, 0.1131], ["N", "4a", 0.3533, 0.2966, 0.2813], ["N", "4a", 0.388, 0.4522, 0.0589], ["H", "4a", -0.0037, 0.2753, 0.4395], ["H", "4a", 0.0641, 0.3508, 0.3596], ["H", "4a", 0.0322, 0.4162, 0.9587], ["H", "4a", 0.1335, 0.4588, 0.6631], ["H", "4a", 0.2063, 0.3835, 0.7978], ["H", "4a", 0.2142, 0.1956, 0.752], ["H", "4a", 0.2785, 0.1224, 0.6636], ["H", "4a", 0.2497, 0.1462, 0.4113], ["H", "4a", 0.3706, 0.3982, 0.0701], ["H", "4a", 0.4423, 0.138, 0.9783], ["H", "4a", 0.4151, 0.094, 0.236], ["H", "4a", 0.4618, 0.0082, 0.3244]], "relaxed_in": "r²SCAN+rVV10", "starting_structure": "a measured one from the Crystallography Open Database"}, "values": {"refractive_index_at_long_wavelengths": 1.67, "electronic_permittivity": 2.78, "refractive_index_at_589_nm": 1.69, "refractive_index_at_589_nm_by_polarisation": {"at 11° from a": 1.55, "along b": 1.73, "at 33° from c": 1.78}, "birefringence_at_long_wavelengths": 0.211, "birefringence_at_589_nm": 0.23, "abbe_number": 39, "onset_of_direct_absorption_at_1_per_μm_eV": 5.76, "onset_above_band_gap_eV": 0.07, "onset_of_direct_absorption_at_10_per_μm_eV": 5.77, "direct_absorption_at_589_nm_per_μm": 0, "efficiency_of_an_ideal_solar_cell_0.5_μm_thick_by_direct_absorption_percent": 0.0}, "ground_state": {"method": "r²SCAN+rVV10", "program": "dft", "energy_above_hull_meV_per_atom": 193, "magnetic_order": "none"}, "notes_on_the_results": {"notes": ["Every transition is moved up by 1.01 eV, which makes the least direct gap 5.76 eV, as in HSE06. The band gap in HSE06 is 5.70 eV, and without phonons nothing is absorbed between the two.", "The transition across r²SCAN+rVV10's least direct gap, at a point near k = (0.44, 0, −0.06), is forbidden or nearly so: its Kane energy 2|p|²/m is under 0.01 eV. The first transition at that point whose mean Kane energy is 1 eV or more lies 0.07 eV higher. But absorption is strong just above that gap, so the transition across the least direct gap doesn't describe the edge.", "The polarisations' onsets lie close together: their spread, from where one reaches 1 per μm to where all do, is 0.04 eV.", "Up to 13 eV, the mean ε₂, smoothed by 0.1 eV, has peaks of 3.4 at 6.1 eV, 2.7 at 7.9 eV and 2.3 at 8.3 eV.", "The onsets share the error of HSE06's gap. In our tests on crystals other than halides to which it gave 4 to 6 eV, HSE06 missed 14 measured band gaps by 0.4 eV on average, nearly always too narrow, and 28 edges of absorption by as much, either way.", "The remaining notes are on the crystal's structure and ground state.", "Its volume ends 6% smaller than in the measured structure from which it began."]}, "run_times": {"this_property": ["HSE06 single point with band energies (66 atoms, 12 k-points, bands at 5 k-points): 39 s on 32 vCPUs (AMD EPYC).", "r²SCAN+rVV10 single point with independent-particle optics (66 atoms, 24 k-points, 286 bands, k·p interpolation between the k-points): 75 s on 16 vCPUs (AMD EPYC).", "r²SCAN+rVV10 single point with independent-particle optics (66 atoms, 24 k-points, 1 k-point for the optics, 108 empty bands): 60 s on 16 vCPUs (AMD EPYC).", "Together these used 57 vCPU-minutes."]}}